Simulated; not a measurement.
{"formula": "SrCaCdBiAs", "space_group": "Cmc2_1", "property": "electric field gradients and quadrupole couplings", "method": {"name": "r²SCAN+rVV10", "program": "dft", "known_error": "In our tests on 74 crystals, 83 quadrupole couplings of various elements lay typically 10% from the measured ones, and within 25% four times in five, though small ones can be far off."}, "notes": ["The gradients are for atoms at rest. Vzz is the tensor's principal value of largest size. A coupling is the size of eQVzz/h, for the isotope's tabulated quadrupole moment Q (Stone, IAEA, INDC(NDS)-0833, 2021, and for Bi arXiv:2503.19488). The gradients are calculated with harder PAW data than usual, which can change the gradients at elements other than Bi by about a tenth.", "Spin–orbit coupling is left out, which can move the gradients at and beside Bi. In our tests it moved some heavy elements' by next to nothing, and Bi's in Bi₂Se₃ by over half.", "The remaining notes are on the crystal's structure and ground state.", "The ground state's two gaps alone don't show whether spin–orbit coupling has inverted the bands.", "Without spin–orbit coupling, the gap in r²SCAN+rVV10 of a compound of Pb, Bi or Po can be far wider than the real one, as it is in PbTe and Bi₂Te₃.", "With spin–orbit coupling a gap in r²SCAN+rVV10 is usually too narrow, unless the bands are inverted, so it needn't be nearer the real one than the gap without."], "values": {"sites": {"Sr": {"Vzz_1e21_V_per_m2": 1.17, "asymmetry": 0.68, "isotope": "87Sr", "quadrupole_coupling_size_MHz": 8.59, "highest_NQR_line_MHz": 1.38}, "Ca": {"Vzz_1e21_V_per_m2": 1.38, "asymmetry": 0.48, "isotope": "43Ca", "quadrupole_coupling_size_MHz": 1.36, "highest_NQR_line_MHz": 0.285}, "Cd": {"Vzz_1e21_V_per_m2": 5.88, "asymmetry": 0.25}, "Bi": {"Vzz_1e21_V_per_m2": -38.2, "asymmetry": 0.27, "Vzz_axis": "at 85° to its shortest bond (to Cd)", "isotope": "209Bi", "quadrupole_coupling_size_MHz": 389, "highest_NQR_line_MHz": 64.5}, "As": {"Vzz_1e21_V_per_m2": 10.8, "asymmetry": 0.34, "isotope": "75As", "quadrupole_coupling_size_MHz": 81.3, "highest_NQR_line_MHz": 41.4}}}, "structure": {"cell": {"a": 4.53, "b": 18.094, "c": 7.138}, "sites": [["Sr", "4a", 0, 0.1868, 0], ["Ca", "4a", 0, 0.0203, 0.2969], ["Cd", "4a", 0, 0.4073, 0.1361], ["Bi", "4a", 0, 0.1754, 0.5054], ["As", "4a", 0, 0.4433, 0.5135]], "relaxed_in": "r²SCAN+rVV10", "starting_structure": "a calculated one from the Open Quantum Materials Database"}, "ground_state": {"method": "r²SCAN+rVV10", "program": "dft", "energy_above_hull_meV_per_atom": 0, "magnetic_order": "none"}, "notes_on_the_results": {"notes": ["By Löwdin's projections, Bi's p orbital along the axis of Vzz holds 1.47 electrons, and the two across it 1.37 each on average. These counts move charge from anions to cations, so they compare only between sites with like neighbours, and to about 0.03 electron. In our tests an imbalance of under 0.2 electron followed the gradient poorly."]}, "run_times": {"this_property": ["r²SCAN+rVV10 single point with electric field gradients (10 atoms, 120 k-points, 800 eV cutoff): 2.4 min on 4 vCPUs (Intel Xeon).", "r²SCAN+rVV10 single point (10 atoms, 120 k-points): 54 s on 4 vCPUs (Intel Xeon).", "Together these used 13 vCPU-minutes."]}}